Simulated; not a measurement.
{"formula": "Cu3Sn", "space_group": "P6_3/mmc", "property": "dilute substitutional solute", "of": {"solute": "Nb"}, "method": {"name": "r²SCAN supercell, relaxed in a fixed cell and corrected for its strain", "program": "dft", "known_error": "In pure non-magnetic metals, plain r²SCAN missed 22 measured heats of solution by 0.13 eV on average and up to 0.5, 32 changes of volume by 0.6 Å³ and up to 3.8, with transition metals' the worst, and 18 bindings with a vacancy by 0.07 eV and up to 0.2, and all three heats at saturation were 0.3 to 0.7 eV too high; no compound was checked."}, "notes": ["One atom of Nb took the place of one of Cu or Sn in a supercell of 48 atoms that repeats every 9.5 Å, and the atoms were relaxed in the fixed cell. Each of two unlike sites was calculated.", "The values leave out spin–orbit coupling.", "The remaining notes are on the crystal's structure and ground state.", "r²SCAN puts grey tin, the reference for Sn, about 0.1 eV per atom too far below white tin, the metal (against the real difference in Mehl et al., arXiv:2010.07168). So a metal's formation energy can be about 0.1 eV too high for each Sn atom, as our fit to measured intermetallics also finds, with a wide scatter. That changes its energy above the hull only where elemental Sn is a competing phase."], "structure": {"cell": {"a": 5.512, "c": 4.27}, "sites": [["Cu", "6h", 0.8446, 0.6892, 0.25], ["Sn", "2c", "1/3", "2/3", 0.25]], "relaxed_in": "r²SCAN", "starting_structure": "a calculated one from the Materials Project"}, "values": {"replaces": "Cu", "heat_of_solution_from_its_element_eV": 0.84, "chemical_potential_of_the_replaced_atom_for_that_heat_from_its_element_eV": 0.0, "heat_of_solution_at_saturation_eV": 1.18, "change_of_volume_Å3_per_solute_atom": 9.3}, "ground_state": {"method": "r²SCAN", "program": "dft", "energy_above_hull_meV_per_atom": 26, "magnetic_order": "none"}, "notes_on_the_results": {"notes": ["Its heat of solution on Cu is 0.84 eV, counted from bcc Nb (space group Im-3m). By these energies the host lies above a mixture of other phases, and so can't grow in equilibrium. The conditions that those would set stand in for its growth, with a chemical potential, counted from the element at 0 K, of 0.00 eV for Cu. The heat would be 1.17 eV on Sn. At saturation the heat on Cu is 1.18 eV, with chemical potentials, counted from the elements at 0 K, of −0.34 eV for Nb and 0.00 eV for Cu, in equilibrium with elemental Cu, elemental Sn and solid NbSn₂ from the Materials Project. The higher the heat at saturation, the less dissolves. The host lies 26 meV per atom above its competing phases of other formulas, and is taken as level with them for the chemical potentials, which is a convention: setting them by the host and some of those phases could move a heat by many times that much.", "With the Nb on Cu, relaxing moves the nearest atoms: 8 Cu by 0.05 Å outwards on average; 4 Sn by 0.09 Å outwards on average. The Nb ends 0.08 Å off the site, and as nearest neighbours has 8 Cu at 2.69 to 2.87 Å and 4 Sn at 2.78 to 2.83 Å. By the cell's stress and the host's bulk modulus, each atom of Nb would swell the crystal by 9.3 Å³, or 66% of a mean atom's volume. For the fixed cell's strain, 0.03 eV has been taken off its energy there. For a large misfit, larger cells changed the heats by up to 0.2 eV in our three tests, and may change them by more. The Nb has next to no moment.", "On Sn the Nb would change the volume by −3.1 Å³, and has 12 Cu at 2.72 Å.", "No site between the atoms was calculated. Each cell was relaxed again after the Nb had been pushed 0.3 Å off its place, so that no symmetry could hold it. That gained no more than 0.02 eV. A lower form may still have been missed. Zero-point motion and the entropy of vibrations are left out."]}, "run_times": {"this_property": ["Choice of a supercell: 2 s on 16 vCPUs (Intel Xeon).", "r²SCAN single point, 3 runs (8 atoms, 1,296 k-points): 19 to 21 s each on 4 vCPUs (AMD EPYC), summing to 59 s.", "r²SCAN single point, 4 runs (48 atoms): from 62 s (3×3×3 k-mesh, spin-polarised) to 3.6 min (6×6×6 k-mesh) on 16 vCPUs (AMD EPYC), summing to 8.0 min.", "r²SCAN relaxation in a fixed cell, 6 runs (48 atoms, 3×3×3 k-mesh): from 31 s (4 steps) to 93 s (5 steps) on 16 vCPUs (AMD EPYC), summing to 6.1 min.", "Together these used 3.8 vCPU-hours.", "Its runs, timed or not, include those on the perfect crystal, but not any shared ones behind its elements' energies and its competing phases."]}}